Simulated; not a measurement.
{"formula": "Pt2Ga2O7", "space_group": "Fd-3m", "property": "lattice thermal conductivity", "of": {"temperature_K": 300}, "method": {"name": "harmonic phonons by finite displacements in r²SCAN", "program": "Our DFT code for the forces and phonopy 4.13 for the interpolation, with our own scripts for the force constants and sums", "known_error": "In our tests of r²SCAN, 11 of 136 crystals with a measured structure had an imaginary mode, and in 7 crystals whose lowest mode was at 20i to 73i cm⁻¹, VASP's lay within 9 cm⁻¹ of it."}, "notes": ["The values leave out spin–orbit coupling.", "The remaining notes are on the crystal's structure and ground state.", "In our tests on compounds of Rh, Ir, Pd, Pt or Au with oxygen or a halogen, the gap in r²SCAN was typically 30 to 50% narrower than HSE06's, which may itself be too wide."], "caution": "Some of these results are doubtful; see the notes after them.", "structure": {"origin_choice": 2, "cell": {"a": 9.664}, "sites": [["Pt", "16c", 0, 0, 0], ["Ga", "16d", 0.5, 0.5, 0.5], ["O", "8b", 0.375, 0.375, 0.375], ["O", "48f", 0.3523, 0.125, 0.125]], "relaxed_in": "r²SCAN", "starting_structure": "a calculated one from the Alexandria database"}, "values": {"conductivity_W_per_m_K": null}, "ground_state": {"method": "r²SCAN", "program": "our DFT code", "energy_above_hull_meV_per_atom": 107, "magnetic_order": "none"}, "notes_on_the_results": {"notes": ["No conductivity was calculated, since the Boltzmann equation needs every phonon to be real.", "There are imaginary modes at 1 of the 3 wavevectors that were calculated. The lowest calculated mode is 55i cm⁻¹ at X. It has 46% of its kinetic energy on Pt and 44% on O. O moves furthest. So the crystal would distort at 0 K, unless zero-point motion prevents it. Heat can make such a structure stable, which harmonic phonons can't show."]}, "run_times": {"this_property": ["Our DFT code, r²SCAN single point (22 atoms, 4×4×4 k-mesh): 25 s on 4 vCPUs (Intel Xeon).", "Our DFT code, r²SCAN single point, 19 runs: from 10 s (22 atoms, 4×4×4 k-mesh) to 42 s (44 atoms, 32 k-points) on 16 vCPUs (Intel Xeon), summing to 7.0 min.", "Our DFT code, r²SCAN DFPT permittivity and Born charges with their ground state (22 atoms, 4×4×4 k-mesh, further k-points of its own for the field's response): 11 s on 16 vCPUs (Intel Xeon).", "phonopy, phonon spectrum and thermal properties from given force constants (22 atoms): 4 s on 4 vCPUs (AMD EPYC).", "phonopy, phonon density of states from given force constants (22 atoms): 2 s on 4 vCPUs (AMD EPYC).", "Together these used 1.9 vCPU-hours."]}}